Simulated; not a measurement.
{"material": "amorphous Si₀.₉Mg₀.₁O₁.₉ on 4H-SiC", "family": "amorphous insulators on GaN and silicon carbide", "design": {"channel": "4H-SiC", "host": "Si", "guest": "Mg", "share": 0.1, "nitrogen": 0}, "what": "one periodic stack of amorphous Si₀.₉Mg₀.₁O₁.₉ and 4H-SiC(0001), with two interfaces", "formula": "Mg4C120H24O84Si154", "method": "Quenched from the melt with the learned potential PET-MAD, and partly relaxed in r²SCAN with the channel's inner planes held. The barriers use this stack's line-up, HSE06 edges for the channel, and dielectric-dependent PBE0 edges for the vibrating glass. The channel is two mirrored halves, whose backs are capped with hydrogen and face each other across a gap.", "check_against_measurements": {"summary": "Barriers for holes were compared with 18 photoemission values from three groups, mostly of simple oxides on GaN. A change of insulator within one group's values was 0.63 eV off, against 1.03 eV for predicting no change, but among the metal oxides alone it was hardly better than predicting no change. Barriers for electrons failed the same check (1.6 eV off, no better than no change), and oxynitrides, the interface's own dipole and the other properties are unchecked.", "properties": {"barrier for holes": {"bar": "missed, with an error in a change of 0.63 eV, where 0.5 was allowed and predicting no change gives 1.03", "least_change_taken_as_resolved": "0.65 eV"}}, "failed": {"barrier for electrons": "an error in a change of 1.63 eV, against a bar of 0.50 and 1.60 for predicting no change"}}, "known_limit": "Against 12 measured cases on GaN and SiC, ten of this method's conduction edges were within about 0.8 eV, as often high as low. MgO's was about 3 eV too low, and that of an oxide of Al and Ti 1.5 eV too high. So a change in the barrier for electrons between insulators was no better than predicting none.", "caveats": ["By our own rule, a cell is partly crystallised if its cations' strongest Bragg peak is over half a perfect crystal's. Glassy ones have 0.15 to 0.4 of it, and some lie between.", "The hybrid's gaps of these glasses can miss those of real films by about 2 eV either way. Silica's is 9.9 eV against a measured 8.9 (Afanas'ev and Stesmans, 2000), and MgO's barriers on GaN are 2.3 eV for holes and 0.1 for electrons, against a measured 1.2 and 2.8 (Supardan and colleagues, 2019)."], "against_photoemission": "This very pair wasn't compared. In the check's SiO₂ on 4H-SiC, the insulator's conduction edge over the channel's valence edge is 0.13 eV above one group's measured value, and the barrier for holes is 0.88 eV above one group's measured value. This design may miss by another amount.", "quench_ps": 13.8, "partly_crystallised": false, "strongest_bragg_peak_of_the_cations": 0.226, "barriers_ev": {"electrons": 2.765, "holes": 2.968}, "r2scan_gap_at_one_k_point_ev": 2.574, "largest_force_left_ev_angstrom": 0.105, "structure_from_learned_potential": {"lattice_angstrom": [[9.228, 5.328, 0.0], [-9.228, 5.328, 0.0], [0.0, 0.0, 46.877]], "sites_fractional": [["Si", 0.001, 0.5042, 0.5842], ["Si", 0.1674, 0.8333, 0.583], ["Si", 0.9994, 0.0103, 0.5839], ["Si", 0.1707, 0.3403, 0.5829], ["Si", 0.3396, 0.6773, 0.5856], ["Si", 0.3226, 0.1557, 0.5879], ["Si", 0.5074, 0.508, 0.5909], ["Si", 0.6659, 0.8394, 0.5835], ["Si", 0.5023, 0.0047, 0.5832], ["Si", 0.6748, 0.3433, 0.5876], ["Si", 0.8379, 0.6786, 0.5826], ["Si", 0.8353, 0.1726, 0.583], ["C", 0.169, 0.6676, 0.5712], ["C", 0.3343, 0.0019, 0.5709], ["C", 0.1694, 0.1713, 0.5709], ["C", 0.3412, 0.5082, 0.5738], ["C", 0.5011, 0.8386, 0.5695], ["C", 0.4982, 0.3333, 0.577], ["C", 0.6652, 0.6695, 0.5719], ["C", 0.8324, 0.0039, 0.5702], ["C", 0.6691, 0.1751, 0.572], ["C", 0.835, 0.507, 0.5711], ["C", 0.0049, 0.8441, 0.5706], ["C", 0.0023, 0.3389, 0.5699], ["Si", 0.1673, 0.6664, 0.5309], ["Si", 0.3334, 0.0007, 0.5308], ["Si", 0.1675, 0.167, 0.5309], ["Si", 0.336, 0.5021, 0.532], ["Si", 0.4998, 0.8339, 0.5303], ["Si", 0.4992, 0.3334, 0.533], ["Si", 0.665, 0.6661, 0.5314], ["Si", 0.833, 0.0003, 0.5304], ["Si", 0.6671, 0.1686, 0.5311], ["Si", 0.8332, 0.5006, 0.531], ["Si", 0.0009, 0.8357, 0.5305], ["Si", 0.0003, 0.3343, 0.5304], ["C", 0.1667, 0.5, 0.5176], ["C", 0.3333, 0.8333, 0.5176], ["C", 0.1667, 1.0, 0.5176], ["C", 0.3333, 0.3333, 0.5176], ["C", 0.5, 0.6667, 0.5176], ["C", 0.5, 0.1667, 0.5176], ["C", 0.6667, 0.5, 0.5176], ["C", 0.8333, 0.8333, 0.5176], ["C", 0.6667, 1.0, 0.5176], ["C", 0.8333, 0.3333, 0.5176], ["C", 0.0, 0.6667, 0.5176], ["C", 0.0, 0.1667, 0.5176], ["Si", 0.1667, 0.5, 0.4772], ["Si", 0.3333, 0.8333, 0.4772], ["Si", 0.1667, 1.0, 0.4772], ["Si", 0.3333, 0.3333, 0.4772], ["Si", 0.5, 0.6667, 0.4772], ["Si", 0.5, 0.1667, 0.4772], ["Si", 0.6667, 0.5, 0.4772], ["Si", 0.8333, 0.8333, 0.4772], ["Si", 0.6667, 1.0, 0.4772], ["Si", 0.8333, 0.3333, 0.4772], ["Si", 0.0, 0.6667, 0.4772], ["Si", 0.0, 0.1667, 0.4772], ["C", 0.1667, 0.6667, 0.4637], ["C", 0.3333, 0.0, 0.4637], ["C", 0.1667, 0.1667, 0.4637], ["C", 0.3333, 0.5, 0.4637], ["C", 0.5, 0.8333, 0.4637], ["C", 0.5, 0.3333, 0.4637], ["C", 0.6667, 0.6667, 0.4637], ["C", 0.8333, 0.0, 0.4637], ["C", 0.6667, 0.1667, 0.4637], ["C", 0.8333, 0.5, 0.4637], ["C", 0.0, 0.8333, 0.4637], ["C", 0.0, 0.3333, 0.4637], ["Si", 0.1667, 0.6667, 0.4235], ["Si", 0.3333, 0.0, 0.4235], ["Si", 0.1667, 0.1667, 0.4235], ["Si", 0.3333, 0.5, 0.4235], ["Si", 0.5, 0.8333, 0.4235], ["Si", 0.5, 0.3333, 0.4235], ["Si", 0.6667, 0.6667, 0.4235], ["Si", 0.8333, 0.0, 0.4235], ["Si", 0.6667, 0.1667, 0.4235], ["Si", 0.8333, 0.5, 0.4235], ["Si", 0.0, 0.8333, 0.4235], ["Si", 0.0, 0.3333, 0.4235], ["C", 1.0, 0.5, 0.4101], ["C", 0.1667, 0.8333, 0.4101], ["C", 0.0, 0.0, 0.4101], ["C", 0.1667, 0.3333, 0.4101], ["C", 0.3333, 0.6667, 0.4101], ["C", 0.3333, 0.1667, 0.4101], ["C", 0.5, 0.5, 0.4101], ["C", 0.6667, 0.8333, 0.4101], ["C", 0.5, 1.0, 0.4101], ["C", 0.6667, 0.3333, 0.4101], ["C", 0.8333, 0.6667, 0.4101], ["C", 0.8333, 0.1667, 0.4101], ["Si", 1.0, 0.5, 0.3697], ["Si", 0.1667, 0.8333, 0.3697], ["Si", 0.0, 0.0, 0.3697], ["Si", 0.1667, 0.3333, 0.3697], ["Si", 0.3333, 0.6667, 0.3697], ["Si", 0.3333, 0.1667, 0.3697], ["Si", 0.5, 0.5, 0.3697], ["Si", 0.6667, 0.8333, 0.3697], ["Si", 0.5, 1.0, 0.3697], ["Si", 0.6667, 0.3333, 0.3697], ["Si", 0.8333, 0.6667, 0.3697], ["Si", 0.8333, 0.1667, 0.3697], ["C", 0.1667, 0.6667, 0.3563], ["C", 0.3333, 0.0, 0.3563], ["C", 0.1667, 0.1667, 0.3563], ["C", 0.3333, 0.5, 0.3563], ["C", 0.5, 0.8333, 0.3563], ["C", 0.5, 0.3333, 0.3563], ["C", 0.6667, 0.6667, 0.3563], ["C", 0.8333, 0.0, 0.3563], ["C", 0.6667, 0.1667, 0.3563], ["C", 0.8333, 0.5, 0.3563], ["C", 0.0, 0.8333, 0.3563], ["C", 0.0, 0.3333, 0.3563], ["H", 0.1667, 0.6667, 0.3335], ["H", 0.3333, 0.0, 0.3335], ["H", 0.1667, 0.1667, 0.3335], ["H", 0.3333, 0.5, 0.3335], ["H", 0.5, 0.8333, 0.3335], ["H", 0.5, 0.3333, 0.3335], ["H", 0.6667, 0.6667, 0.3335], ["H", 0.8333, 0.0, 0.3335], ["H", 0.6667, 0.1667, 0.3335], ["H", 0.8333, 0.5, 0.3335], ["H", 0.0, 0.8333, 0.3335], ["H", 0.0, 0.3333, 0.3335], ["Si", 0.003, 0.5024, 0.0007], ["Si", 0.1667, 0.8365, 0.998], ["Si", 0.9939, 0.9962, 0.0014], ["Si", 0.1685, 0.3316, 0.9993], ["Si", 0.334, 0.6718, 0.0008], ["Si", 0.3301, 0.1684, 0.0011], ["Si", 0.5023, 0.5034, 0.0009], ["Si", 0.6612, 0.8371, 0.9996], ["Si", 0.4981, 0.0071, 0.0005], ["Si", 0.6623, 0.3311, 0.9989], ["Si", 0.8332, 0.6685, 1.0], ["Si", 0.835, 0.1696, 0.0012], ["C", 0.1672, 0.6704, 0.0133], ["C", 0.3313, 0.0025, 0.0134], ["C", 0.1627, 0.1651, 0.0138], ["C", 0.3329, 0.5017, 0.0127], ["C", 0.4985, 0.8391, 0.0137], ["C", 0.4996, 0.3349, 0.0136], ["C", 0.6673, 0.672, 0.0131], ["C", 0.829, 0.9999, 0.0137], ["C", 0.6671, 0.1696, 0.0135], ["C", 0.8309, 0.4986, 0.0121], ["C", 0.9997, 0.8327, 0.0134], ["C", 0.0036, 0.3352, 0.0133], ["Si", 0.1669, 0.6677, 0.0536], ["Si", 0.3326, 1.0, 0.0537], ["Si", 0.1659, 0.1663, 0.054], ["Si", 0.3328, 0.5, 0.0536], ["Si", 0.4999, 0.8347, 0.0539], ["Si", 0.5003, 0.3335, 0.0539], ["Si", 0.6671, 0.6681, 0.0537], ["Si", 0.8321, 0.9995, 0.0539], ["Si", 0.6666, 0.1672, 0.0538], ["Si", 0.8325, 0.4995, 0.0533], ["Si", 0.0003, 0.833, 0.0536], ["Si", 0.0012, 0.3338, 0.0537], ["C", 0.1667, 0.5, 0.067], ["C", 0.3333, 0.8333, 0.067], ["C", 0.1667, 1.0, 0.067], ["C", 0.3333, 0.3333, 0.067], ["C", 0.5, 0.6667, 0.067], ["C", 0.5, 0.1667, 0.067], ["C", 0.6667, 0.5, 0.067], ["C", 0.8333, 0.8333, 0.067], ["C", 0.6667, 1.0, 0.067], ["C", 0.8333, 0.3333, 0.067], ["C", 0.0, 0.6667, 0.067], ["C", 0.0, 0.1667, 0.067], ["Si", 0.1667, 0.5, 0.1074], ["Si", 0.3333, 0.8333, 0.1074], ["Si", 0.1667, 1.0, 0.1074], ["Si", 0.3333, 0.3333, 0.1074], ["Si", 0.5, 0.6667, 0.1074], ["Si", 0.5, 0.1667, 0.1074], ["Si", 0.6667, 0.5, 0.1074], ["Si", 0.8333, 0.8333, 0.1074], ["Si", 0.6667, 1.0, 0.1074], ["Si", 0.8333, 0.3333, 0.1074], ["Si", 0.0, 0.6667, 0.1074], ["Si", 0.0, 0.1667, 0.1074], ["C", 0.1667, 0.6667, 0.1209], ["C", 0.3333, 0.0, 0.1209], ["C", 0.1667, 0.1667, 0.1209], ["C", 0.3333, 0.5, 0.1209], ["C", 0.5, 0.8333, 0.1209], ["C", 0.5, 0.3333, 0.1209], ["C", 0.6667, 0.6667, 0.1209], ["C", 0.8333, 0.0, 0.1209], ["C", 0.6667, 0.1667, 0.1209], ["C", 0.8333, 0.5, 0.1209], ["C", 0.0, 0.8333, 0.1209], ["C", 0.0, 0.3333, 0.1209], ["Si", 0.1667, 0.6667, 0.1611], ["Si", 0.3333, 0.0, 0.1611], ["Si", 0.1667, 0.1667, 0.1611], ["Si", 0.3333, 0.5, 0.1611], ["Si", 0.5, 0.8333, 0.1611], ["Si", 0.5, 0.3333, 0.1611], ["Si", 0.6667, 0.6667, 0.1611], ["Si", 0.8333, 0.0, 0.1611], ["Si", 0.6667, 0.1667, 0.1611], ["Si", 0.8333, 0.5, 0.1611], ["Si", 0.0, 0.8333, 0.1611], ["Si", 0.0, 0.3333, 0.1611], ["C", 1.0, 0.5, 0.1744], ["C", 0.1667, 0.8333, 0.1744], ["C", 0.0, 0.0, 0.1744], ["C", 0.1667, 0.3333, 0.1744], ["C", 0.3333, 0.6667, 0.1744], ["C", 0.3333, 0.1667, 0.1744], ["C", 0.5, 0.5, 0.1744], ["C", 0.6667, 0.8333, 0.1744], ["C", 0.5, 1.0, 0.1744], ["C", 0.6667, 0.3333, 0.1744], ["C", 0.8333, 0.6667, 0.1744], ["C", 0.8333, 0.1667, 0.1744], ["Si", 1.0, 0.5, 0.2148], ["Si", 0.1667, 0.8333, 0.2148], ["Si", 0.0, 0.0, 0.2148], ["Si", 0.1667, 0.3333, 0.2148], ["Si", 0.3333, 0.6667, 0.2148], ["Si", 0.3333, 0.1667, 0.2148], ["Si", 0.5, 0.5, 0.2148], ["Si", 0.6667, 0.8333, 0.2148], ["Si", 0.5, 1.0, 0.2148], ["Si", 0.6667, 0.3333, 0.2148], ["Si", 0.8333, 0.6667, 0.2148], ["Si", 0.8333, 0.1667, 0.2148], ["C", 0.1667, 0.6667, 0.2283], ["C", 0.3333, 0.0, 0.2283], ["C", 0.1667, 0.1667, 0.2283], ["C", 0.3333, 0.5, 0.2283], ["C", 0.5, 0.8333, 0.2283], ["C", 0.5, 0.3333, 0.2283], ["C", 0.6667, 0.6667, 0.2283], ["C", 0.8333, 0.0, 0.2283], ["C", 0.6667, 0.1667, 0.2283], ["C", 0.8333, 0.5, 0.2283], ["C", 0.0, 0.8333, 0.2283], ["C", 0.0, 0.3333, 0.2283], ["H", 0.1667, 0.6667, 0.2511], ["H", 0.3333, 0.0, 0.2511], ["H", 0.1667, 0.1667, 0.2511], ["H", 0.3333, 0.5, 0.2511], ["H", 0.5, 0.8333, 0.2511], ["H", 0.5, 0.3333, 0.2511], ["H", 0.6667, 0.6667, 0.2511], ["H", 0.8333, 0.0, 0.2511], ["H", 0.6667, 0.1667, 0.2511], ["H", 0.8333, 0.5, 0.2511], ["H", 0.0, 0.8333, 0.2511], ["H", 0.0, 0.3333, 0.2511], ["O", 0.9855, 0.3011, 0.7126], ["O", 0.888, 0.0521, 0.7426], ["Si", 0.4222, 0.1319, 0.8811], ["Si", 0.5609, 0.187, 0.7732], ["O", 0.8735, 0.0551, 0.9214], ["O", 0.2916, 0.9305, 0.6654], ["O", 0.9293, 0.9412, 0.7911], ["O", 0.4458, 0.1412, 0.918], ["O", 0.6502, 0.8503, 0.6182], ["Si", 0.9711, 0.9884, 0.933], ["O", 0.1326, 0.0646, 0.7586], ["O", 0.9067, 0.4059, 0.7778], ["O", 0.6541, 0.9433, 0.8777], ["O", 0.3457, 0.5943, 0.724], ["O", 0.9198, 0.5729, 0.9217], ["Si", 0.9619, 0.3819, 0.8493], ["O", 0.0154, 0.5038, 0.9665], ["O", 0.0202, 0.2369, 0.6628], ["Si", 0.4861, 0.8781, 0.8855], ["O", 0.8962, 0.2166, 0.8634], ["Si", 0.6562, 0.264, 0.8363], ["O", 0.4479, 0.6249, 0.67], ["Si", 0.8467, 0.8577, 0.8199], ["O", 0.1702, 0.8422, 0.9639], ["O", 0.4966, 0.0279, 0.9651], ["O", 0.8559, 0.1829, 0.6178], ["Si", 0.0038, 0.1922, 0.6301], ["O", 0.3774, 0.3625, 0.9227], ["O", 0.8183, 0.3959, 0.8432], ["O", 0.848, 0.7069, 0.6161], ["O", 0.6167, 0.2843, 0.8034], ["O", 0.3575, 0.7194, 0.8747], ["O", 0.5535, 0.9114, 0.7222], ["Si", 0.5691, 0.5779, 0.6611], ["O", 0.8712, 0.3622, 0.6672], ["Si", 0.3391, 0.6083, 0.7587], ["O", 0.1832, 0.5032, 0.7712], ["Si", 0.2879, 0.106, 0.7471], ["Si", 0.0189, 0.5057, 0.9324], ["O", 0.1379, 0.107, 0.925], ["Si", 0.5158, 0.5155, 0.9321], ["O", 0.505, 0.9945, 0.6181], ["Si", 0.2478, 0.2296, 0.6997], ["O", 0.1532, 0.3268, 0.6174], ["O", 0.1644, 0.7952, 0.89], ["O", 0.6559, 0.8348, 0.7658], ["Mg", 0.7755, 0.4708, 0.7724], ["O", 0.0316, 0.8863, 0.6558], ["Mg", 0.5717, 0.4323, 0.7252], ["O", 0.2705, 0.378, 0.6891], ["O", 0.068, 0.5175, 0.8697], ["O", 0.3527, 0.6902, 0.966], ["Mg", 0.1014, 0.9084, 0.8669], ["O", 0.3, 0.005, 0.7222], ["O", 0.6369, 0.8375, 0.9642], ["Si", 0.756, 0.0614, 0.8528], ["Mg", 0.2681, 0.882, 0.9285], ["Si", 0.9328, 0.1277, 0.7118], ["O", 0.1802, 0.6075, 0.9195], ["Si", 0.9933, 0.0737, 0.7695], ["O", 0.163, 0.8209, 0.6174], ["Si", 0.8587, 0.4568, 0.6417], ["O", 0.0579, 0.4028, 0.8217], ["O", 0.7858, 0.0572, 0.6924], ["O", 0.3859, 0.1159, 0.7739], ["O", 0.6906, 0.16, 0.923], ["O", 0.642, 0.3089, 0.9634], ["Si", 0.8376, 0.658, 0.9312], ["Si", 0.8464, 0.183, 0.9325], ["Si", 0.1904, 0.659, 0.8858], ["O", 0.5434, 0.1042, 0.6914], ["O", 0.3667, 0.7109, 0.6203], ["Si", 0.6127, 0.996, 0.6926], ["O", 0.5982, 0.0569, 0.7711], ["O", 0.2744, 0.0983, 0.6217], ["O", 0.7311, 0.7277, 0.6623], ["O", 0.029, 0.2272, 0.7827], ["O", 0.4403, 0.9917, 0.8754], ["Si", 0.0363, 0.3834, 0.7869], ["O", 0.5696, 0.473, 0.6853], ["O", 0.3293, 0.1712, 0.6794], ["O", 0.6726, 0.557, 0.9196], ["O", 0.1814, 0.3164, 0.9641], ["O", 0.5282, 0.5233, 0.6263], ["O", 0.4554, 0.5713, 0.7739], ["O", 0.8301, 0.6671, 0.9654], ["O", 0.328, 0.1795, 0.9662], ["Si", 0.0126, 0.3669, 0.6804], ["O", 0.9187, 0.828, 0.9195], ["Si", 0.5537, 0.9011, 0.7565], ["O", 0.0768, 0.1137, 0.7039], ["Si", 0.3108, 0.5439, 0.691], ["O", 0.9654, 0.3422, 0.9219], ["O", 0.6263, 0.3099, 0.749], ["Si", 0.3718, 0.0514, 0.69], ["O", 0.2643, 0.0955, 0.874], ["O", 0.4626, 0.8668, 0.9214], ["O", 0.7096, 0.3677, 0.6225], ["O", 0.6554, 0.1116, 0.836], ["O", 0.7972, 0.9681, 0.833], ["Si", 0.5127, 0.8573, 0.6322], ["Si", 0.5676, 0.1652, 0.9423], ["O", 0.5434, 0.8926, 0.6653], ["Si", 0.1916, 0.9443, 0.6407], ["O", 0.5494, 0.2612, 0.8617], ["Si", 0.8773, 0.7386, 0.6497], ["O", 0.9934, 0.0422, 0.6185], ["O", 0.1569, 0.5281, 0.6802], ["O", 0.5129, 0.5081, 0.9665], ["O", 0.8818, 0.5956, 0.6599], ["O", 0.9717, 0.9829, 0.9672], ["O", 0.9439, 0.8329, 0.8421], ["O", 0.4924, 0.6482, 0.923], ["O", 0.8414, 0.1751, 0.9668], ["O", 0.7055, 0.7059, 0.8078], ["Si", 0.2554, 0.2429, 0.9439], ["O", 0.9919, 0.5017, 0.6191], ["Si", 0.4894, 0.7643, 0.9443], ["Si", 0.6325, 0.677, 0.7758], ["O", 0.6944, 0.5907, 0.757], ["O", 0.3898, 0.7774, 0.7655], ["O", 0.3429, 0.2638, 0.7303]]}, "structure_after_r2scan": {"lattice_angstrom": [[9.228, 5.328, 0.0], [-9.228, 5.328, 0.0], [0.0, 0.0, 46.877]], "sites_fractional": [["Si", 0.0011, 0.4997, 0.5839], ["Si", 0.1667, 0.8288, 0.5825], ["Si", 0.9993, 0.0046, 0.5834], ["Si", 0.1697, 0.3352, 0.5831], ["Si", 0.3388, 0.6718, 0.5851], ["Si", 0.3224, 0.1508, 0.588], ["Si", 0.5067, 0.5026, 0.591], ["Si", 0.6665, 0.8349, 0.5831], ["Si", 0.5022, 0.0, 0.5834], ["Si", 0.6753, 0.3386, 0.5877], ["Si", 0.8374, 0.6736, 0.5829], ["Si", 0.8357, 0.168, 0.583], ["C", 0.1687, 0.6636, 0.5709], ["C", 0.3346, 0.998, 0.571], ["C", 0.1698, 0.1674, 0.5709], ["C", 0.3403, 0.5031, 0.5738], ["C", 0.5012, 0.8347, 0.5694], ["C", 0.4984, 0.329, 0.5774], ["C", 0.6653, 0.6652, 0.572], ["C", 0.8324, 0.9999, 0.5699], ["C", 0.669, 0.1707, 0.5722], ["C", 0.835, 0.5033, 0.5712], ["C", 0.0038, 0.839, 0.5704], ["C", 0.0022, 0.335, 0.5699], ["Si", 0.1673, 0.6656, 0.5308], ["Si", 0.3336, 0.0002, 0.5309], ["Si", 0.1677, 0.1664, 0.5309], ["Si", 0.3357, 0.501, 0.532], ["Si", 0.4998, 0.8333, 0.5303], ["Si", 0.4992, 0.3325, 0.533], ["Si", 0.665, 0.6653, 0.5314], ["Si", 0.833, 0.9997, 0.5303], ["Si", 0.6671, 0.1679, 0.5313], ["Si", 0.8331, 0.5, 0.5311], ["Si", 0.0007, 0.8349, 0.5305], ["Si", 0.0003, 0.3338, 0.5304], ["C", 0.1667, 0.5, 0.5176], ["C", 0.3333, 0.8333, 0.5176], ["C", 0.1667, 1.0, 0.5176], ["C", 0.3333, 0.3333, 0.5176], ["C", 0.5, 0.6667, 0.5176], ["C", 0.5, 0.1667, 0.5176], ["C", 0.6667, 0.5, 0.5176], ["C", 0.8333, 0.8333, 0.5176], ["C", 0.6667, 1.0, 0.5176], ["C", 0.8333, 0.3333, 0.5176], ["C", 0.0, 0.6667, 0.5176], ["C", 0.0, 0.1667, 0.5176], ["Si", 0.1667, 0.5, 0.4772], ["Si", 0.3333, 0.8333, 0.4772], ["Si", 0.1667, 1.0, 0.4772], ["Si", 0.3333, 0.3333, 0.4772], ["Si", 0.5, 0.6667, 0.4772], ["Si", 0.5, 0.1667, 0.4772], ["Si", 0.6667, 0.5, 0.4772], ["Si", 0.8333, 0.8333, 0.4772], ["Si", 0.6667, 1.0, 0.4772], ["Si", 0.8333, 0.3333, 0.4772], ["Si", 0.0, 0.6667, 0.4772], ["Si", 0.0, 0.1667, 0.4772], ["C", 0.1667, 0.6667, 0.4637], ["C", 0.3333, 0.0, 0.4637], ["C", 0.1667, 0.1667, 0.4637], ["C", 0.3333, 0.5, 0.4637], ["C", 0.5, 0.8333, 0.4637], ["C", 0.5, 0.3333, 0.4637], ["C", 0.6667, 0.6667, 0.4637], ["C", 0.8333, 0.0, 0.4637], ["C", 0.6667, 0.1667, 0.4637], ["C", 0.8333, 0.5, 0.4637], ["C", 0.0, 0.8333, 0.4637], ["C", 0.0, 0.3333, 0.4637], ["Si", 0.1667, 0.6667, 0.4235], ["Si", 0.3333, 0.0, 0.4235], ["Si", 0.1667, 0.1667, 0.4235], ["Si", 0.3333, 0.5, 0.4235], ["Si", 0.5, 0.8333, 0.4235], ["Si", 0.5, 0.3333, 0.4235], ["Si", 0.6667, 0.6667, 0.4235], ["Si", 0.8333, 0.0, 0.4235], ["Si", 0.6667, 0.1667, 0.4235], ["Si", 0.8333, 0.5, 0.4235], ["Si", 0.0, 0.8333, 0.4235], ["Si", 0.0, 0.3333, 0.4235], ["C", 1.0, 0.5, 0.4101], ["C", 0.1667, 0.8333, 0.4101], ["C", 0.0, 0.0, 0.4101], ["C", 0.1667, 0.3333, 0.4101], ["C", 0.3333, 0.6667, 0.4101], ["C", 0.3333, 0.1667, 0.4101], ["C", 0.5, 0.5, 0.4101], ["C", 0.6667, 0.8333, 0.4101], ["C", 0.5, 1.0, 0.4101], ["C", 0.6667, 0.3333, 0.4101], ["C", 0.8333, 0.6667, 0.4101], ["C", 0.8333, 0.1667, 0.4101], ["Si", 1.0, 0.5, 0.3697], ["Si", 0.1667, 0.8333, 0.3697], ["Si", 0.0, 0.0, 0.3697], ["Si", 0.1667, 0.3333, 0.3697], ["Si", 0.3333, 0.6667, 0.3697], ["Si", 0.3333, 0.1667, 0.3697], ["Si", 0.5, 0.5, 0.3697], ["Si", 0.6667, 0.8333, 0.3697], ["Si", 0.5, 1.0, 0.3697], ["Si", 0.6667, 0.3333, 0.3697], ["Si", 0.8333, 0.6667, 0.3697], ["Si", 0.8333, 0.1667, 0.3697], ["C", 0.1667, 0.6667, 0.3563], ["C", 0.3333, 0.0, 0.3563], ["C", 0.1667, 0.1667, 0.3563], ["C", 0.3333, 0.5, 0.3563], ["C", 0.5, 0.8333, 0.3563], ["C", 0.5, 0.3333, 0.3563], ["C", 0.6667, 0.6667, 0.3563], ["C", 0.8333, 0.0, 0.3563], ["C", 0.6667, 0.1667, 0.3563], ["C", 0.8333, 0.5, 0.3563], ["C", 0.0, 0.8333, 0.3563], ["C", 0.0, 0.3333, 0.3563], ["H", 0.1667, 0.6667, 0.3335], ["H", 0.3333, 0.0, 0.3335], ["H", 0.1667, 0.1667, 0.3335], ["H", 0.3333, 0.5, 0.3335], ["H", 0.5, 0.8333, 0.3335], ["H", 0.5, 0.3333, 0.3335], ["H", 0.6667, 0.6667, 0.3335], ["H", 0.8333, 0.0, 0.3335], ["H", 0.6667, 0.1667, 0.3335], ["H", 0.8333, 0.5, 0.3335], ["H", 0.0, 0.8333, 0.3335], ["H", 0.0, 0.3333, 0.3335], ["Si", 0.0013, 0.4971, 0.0007], ["Si", 0.1644, 0.8308, 0.998], ["Si", 0.9933, 0.992, 0.0012], ["Si", 0.1673, 0.3271, 0.9992], ["Si", 0.332, 0.6663, 0.0011], ["Si", 0.3292, 0.1641, 0.0008], ["Si", 0.5014, 0.4988, 0.0009], ["Si", 0.6599, 0.8325, 0.9999], ["Si", 0.4967, 0.0024, 0.0003], ["Si", 0.6613, 0.3259, 0.9985], ["Si", 0.8321, 0.6642, 0.0], ["Si", 0.8338, 0.1646, 0.0012], ["C", 0.1654, 0.6653, 0.0133], ["C", 0.3299, 0.9983, 0.0132], ["C", 0.1618, 0.1611, 0.0137], ["C", 0.3322, 0.4974, 0.0128], ["C", 0.4968, 0.8348, 0.0138], ["C", 0.4989, 0.3308, 0.0133], ["C", 0.6663, 0.6677, 0.0131], ["C", 0.8285, 0.9959, 0.0136], ["C", 0.6663, 0.1652, 0.0134], ["C", 0.8301, 0.4947, 0.0119], ["C", 0.9983, 0.8288, 0.0134], ["C", 0.0022, 0.3309, 0.0133], ["Si", 0.1665, 0.6669, 0.0536], ["Si", 0.3322, 0.9993, 0.0535], ["Si", 0.1656, 0.1656, 0.0538], ["Si", 0.3326, 0.4992, 0.0535], ["Si", 0.4996, 0.8342, 0.0539], ["Si", 0.5002, 0.3328, 0.0536], ["Si", 0.6669, 0.6675, 0.0536], ["Si", 0.8319, 0.9987, 0.0539], ["Si", 0.6664, 0.1666, 0.0537], ["Si", 0.8322, 0.4985, 0.0532], ["Si", 0.0001, 0.8324, 0.0536], ["Si", 0.0011, 0.333, 0.0537], ["C", 0.1667, 0.5, 0.067], ["C", 0.3333, 0.8333, 0.067], ["C", 0.1667, 1.0, 0.067], ["C", 0.3333, 0.3333, 0.067], ["C", 0.5, 0.6667, 0.067], ["C", 0.5, 0.1667, 0.067], ["C", 0.6667, 0.5, 0.067], ["C", 0.8333, 0.8333, 0.067], ["C", 0.6667, 1.0, 0.067], ["C", 0.8333, 0.3333, 0.067], ["C", 0.0, 0.6667, 0.067], ["C", 0.0, 0.1667, 0.067], ["Si", 0.1667, 0.5, 0.1074], ["Si", 0.3333, 0.8333, 0.1074], ["Si", 0.1667, 1.0, 0.1074], ["Si", 0.3333, 0.3333, 0.1074], ["Si", 0.5, 0.6667, 0.1074], ["Si", 0.5, 0.1667, 0.1074], ["Si", 0.6667, 0.5, 0.1074], ["Si", 0.8333, 0.8333, 0.1074], ["Si", 0.6667, 1.0, 0.1074], ["Si", 0.8333, 0.3333, 0.1074], ["Si", 0.0, 0.6667, 0.1074], ["Si", 0.0, 0.1667, 0.1074], ["C", 0.1667, 0.6667, 0.1209], ["C", 0.3333, 0.0, 0.1209], ["C", 0.1667, 0.1667, 0.1209], ["C", 0.3333, 0.5, 0.1209], ["C", 0.5, 0.8333, 0.1209], ["C", 0.5, 0.3333, 0.1209], ["C", 0.6667, 0.6667, 0.1209], ["C", 0.8333, 0.0, 0.1209], ["C", 0.6667, 0.1667, 0.1209], ["C", 0.8333, 0.5, 0.1209], ["C", 0.0, 0.8333, 0.1209], ["C", 0.0, 0.3333, 0.1209], ["Si", 0.1667, 0.6667, 0.1611], ["Si", 0.3333, 0.0, 0.1611], ["Si", 0.1667, 0.1667, 0.1611], ["Si", 0.3333, 0.5, 0.1611], ["Si", 0.5, 0.8333, 0.1611], ["Si", 0.5, 0.3333, 0.1611], ["Si", 0.6667, 0.6667, 0.1611], ["Si", 0.8333, 0.0, 0.1611], ["Si", 0.6667, 0.1667, 0.1611], ["Si", 0.8333, 0.5, 0.1611], ["Si", 0.0, 0.8333, 0.1611], ["Si", 0.0, 0.3333, 0.1611], ["C", 1.0, 0.5, 0.1744], ["C", 0.1667, 0.8333, 0.1744], ["C", 0.0, 0.0, 0.1744], ["C", 0.1667, 0.3333, 0.1744], ["C", 0.3333, 0.6667, 0.1744], ["C", 0.3333, 0.1667, 0.1744], ["C", 0.5, 0.5, 0.1744], ["C", 0.6667, 0.8333, 0.1744], ["C", 0.5, 1.0, 0.1744], ["C", 0.6667, 0.3333, 0.1744], ["C", 0.8333, 0.6667, 0.1744], ["C", 0.8333, 0.1667, 0.1744], ["Si", 1.0, 0.5, 0.2148], ["Si", 0.1667, 0.8333, 0.2148], ["Si", 0.0, 0.0, 0.2148], ["Si", 0.1667, 0.3333, 0.2148], ["Si", 0.3333, 0.6667, 0.2148], ["Si", 0.3333, 0.1667, 0.2148], ["Si", 0.5, 0.5, 0.2148], ["Si", 0.6667, 0.8333, 0.2148], ["Si", 0.5, 1.0, 0.2148], ["Si", 0.6667, 0.3333, 0.2148], ["Si", 0.8333, 0.6667, 0.2148], ["Si", 0.8333, 0.1667, 0.2148], ["C", 0.1667, 0.6667, 0.2283], ["C", 0.3333, 0.0, 0.2283], ["C", 0.1667, 0.1667, 0.2283], ["C", 0.3333, 0.5, 0.2283], ["C", 0.5, 0.8333, 0.2283], ["C", 0.5, 0.3333, 0.2283], ["C", 0.6667, 0.6667, 0.2283], ["C", 0.8333, 0.0, 0.2283], ["C", 0.6667, 0.1667, 0.2283], ["C", 0.8333, 0.5, 0.2283], ["C", 0.0, 0.8333, 0.2283], ["C", 0.0, 0.3333, 0.2283], ["H", 0.1667, 0.6667, 0.2511], ["H", 0.3333, 0.0, 0.2511], ["H", 0.1667, 0.1667, 0.2511], ["H", 0.3333, 0.5, 0.2511], ["H", 0.5, 0.8333, 0.2511], ["H", 0.5, 0.3333, 0.2511], ["H", 0.6667, 0.6667, 0.2511], ["H", 0.8333, 0.0, 0.2511], ["H", 0.6667, 0.1667, 0.2511], ["H", 0.8333, 0.5, 0.2511], ["H", 0.0, 0.8333, 0.2511], ["H", 0.0, 0.3333, 0.2511], ["O", 0.9777, 0.273, 0.7128], ["O", 0.8909, 0.0259, 0.7429], ["Si", 0.4237, 0.1121, 0.881], ["Si", 0.5665, 0.1453, 0.772], ["O", 0.8687, 0.0376, 0.9215], ["O", 0.2915, 0.9117, 0.6639], ["O", 0.9221, 0.9525, 0.7948], ["O", 0.4583, 0.147, 0.9163], ["O", 0.6512, 0.8433, 0.6177], ["Si", 0.9731, 0.9784, 0.9329], ["O", 0.1235, 0.0042, 0.7596], ["O", 0.9164, 0.3667, 0.7769], ["O", 0.6422, 0.9118, 0.8813], ["O", 0.3356, 0.5637, 0.7273], ["O", 0.9168, 0.5608, 0.9221], ["Si", 0.961, 0.3291, 0.8496], ["O", 0.0139, 0.4924, 0.9663], ["O", 0.0199, 0.217, 0.6632], ["Si", 0.4737, 0.8505, 0.8868], ["O", 0.8922, 0.1678, 0.8652], ["Si", 0.6583, 0.2192, 0.8355], ["O", 0.4464, 0.5992, 0.6733], ["Si", 0.853, 0.8299, 0.8194], ["O", 0.163, 0.8283, 0.9639], ["O", 0.4947, 0.02, 0.9651], ["O", 0.8575, 0.175, 0.6179], ["Si", 0.0036, 0.1804, 0.6301], ["O", 0.3752, 0.3564, 0.9225], ["O", 0.8215, 0.3486, 0.8427], ["O", 0.8471, 0.6985, 0.6165], ["O", 0.623, 0.2404, 0.8023], ["O", 0.3538, 0.6901, 0.8749], ["O", 0.5482, 0.875, 0.7215], ["Si", 0.568, 0.5574, 0.6618], ["O", 0.8751, 0.3491, 0.6671], ["Si", 0.3475, 0.5824, 0.762], ["O", 0.1987, 0.4982, 0.7786], ["Si", 0.283, 0.058, 0.7477], ["Si", 0.0085, 0.4851, 0.9325], ["O", 0.1365, 0.1025, 0.9246], ["Si", 0.5148, 0.5073, 0.9322], ["O", 0.5057, 0.986, 0.6183], ["Si", 0.2458, 0.199, 0.702], ["O", 0.1511, 0.3177, 0.6176], ["O", 0.1503, 0.7535, 0.8859], ["O", 0.6663, 0.7935, 0.7608], ["Mg", 0.782, 0.4287, 0.771], ["O", 0.0314, 0.8744, 0.656], ["Mg", 0.5784, 0.3941, 0.7236], ["O", 0.273, 0.3513, 0.6933], ["O", 0.0742, 0.4709, 0.8682], ["O", 0.3467, 0.6794, 0.9661], ["Mg", 0.1197, 0.8869, 0.8623], ["O", 0.2926, 0.9633, 0.7211], ["O", 0.6335, 0.8309, 0.9645], ["Si", 0.7491, 0.0132, 0.8554], ["Mg", 0.2304, 0.8082, 0.9282], ["Si", 0.9302, 0.1011, 0.712], ["O", 0.1698, 0.5852, 0.9188], ["Si", 0.0046, 0.0521, 0.7685], ["O", 0.1599, 0.8122, 0.6168], ["Si", 0.862, 0.4449, 0.6416], ["O", 0.0459, 0.3295, 0.8216], ["O", 0.7829, 0.0283, 0.6927], ["O", 0.3901, 0.0667, 0.7727], ["O", 0.6837, 0.1373, 0.9234], ["O", 0.6425, 0.3002, 0.9629], ["Si", 0.8355, 0.6478, 0.9315], ["Si", 0.8398, 0.1637, 0.9328], ["Si", 0.1827, 0.6211, 0.8836], ["O", 0.5417, 0.0759, 0.6921], ["O", 0.3665, 0.7014, 0.6198], ["Si", 0.6098, 0.9666, 0.6926], ["O", 0.6176, 0.0253, 0.7698], ["O", 0.2737, 0.0894, 0.6219], ["O", 0.729, 0.7091, 0.6632], ["O", 0.0775, 0.2228, 0.775], ["O", 0.4296, 0.9637, 0.8758], ["Si", 0.0498, 0.3519, 0.7869], ["O", 0.5723, 0.4466, 0.6842], ["O", 0.3308, 0.1472, 0.681], ["O", 0.6715, 0.5485, 0.9194], ["O", 0.18, 0.3105, 0.9639], ["O", 0.5257, 0.5137, 0.6265], ["O", 0.4643, 0.5382, 0.7742], ["O", 0.8272, 0.6585, 0.9654], ["O", 0.3271, 0.1735, 0.9659], ["Si", 0.0107, 0.3451, 0.6811], ["O", 0.922, 0.8171, 0.9197], ["Si", 0.5671, 0.8677, 0.7554], ["O", 0.0736, 0.0863, 0.7041], ["Si", 0.3093, 0.5159, 0.6942], ["O", 0.9547, 0.3239, 0.9213], ["O", 0.6292, 0.2688, 0.7479], ["Si", 0.3697, 0.0225, 0.6898], ["O", 0.266, 0.0759, 0.8732], ["O", 0.4444, 0.8449, 0.9222], ["O", 0.7125, 0.3592, 0.6225], ["O", 0.6561, 0.0653, 0.8361], ["O", 0.7803, 0.8996, 0.84], ["Si", 0.5119, 0.8468, 0.6316], ["Si", 0.5649, 0.1547, 0.9421], ["O", 0.539, 0.8683, 0.665], ["Si", 0.1906, 0.9336, 0.6404], ["O", 0.5515, 0.2266, 0.8594], ["Si", 0.8771, 0.7255, 0.6501], ["O", 0.9933, 0.0317, 0.6182], ["O", 0.1586, 0.5022, 0.682], ["O", 0.5123, 0.5018, 0.9665], ["O", 0.8863, 0.5844, 0.6598], ["O", 0.972, 0.9746, 0.967], ["O", 0.9671, 0.8064, 0.8364], ["O", 0.4927, 0.6411, 0.9234], ["O", 0.8417, 0.1655, 0.9669], ["O", 0.7251, 0.6801, 0.8043], ["Si", 0.2537, 0.2365, 0.9438], ["O", 0.9939, 0.4931, 0.6188], ["Si", 0.4856, 0.7535, 0.9452], ["Si", 0.642, 0.6399, 0.7735], ["O", 0.6985, 0.5479, 0.7553], ["O", 0.4094, 0.7536, 0.7683], ["O", 0.3353, 0.2192, 0.7327]]}, "definitions": "The barrier for holes is the channel's valence edge less the insulator's, and that for electrons is the insulator's conduction edge less the channel's. By our own rule, the glass's valence edge passes over one filled level for every 20 anions, which in oxides usually puts it 0.2 to 0.7 eV under the highest, and with nitrogen can put it further. Its conduction edge passes over up to as many empty levels that are spread over fewer than ten atoms.", "run_times": ["r²SCAN and HSE06 on the channel's crystal (8 atoms): 8 s on 16 vCPUs (Intel Xeon).", "melt, quench and vibrations of the glass with PET-MAD, 6 runs (116 atoms): 1,085 to 1,237 s each on 4 vCPUs (Intel Xeon).", "r²SCAN relaxation of the glass in the DFT code, 6 runs (116 atoms): 180 to 485 s each on 16 vCPUs (AMD EPYC, Intel Xeon).", "levels of the glass in the DFT code, once with HSE06 and twice with dielectric-dependent PBE0, 6 runs (116 atoms): 208 to 313 s each on 16 vCPUs (AMD EPYC).", "melt and quench of the insulator on the channel with PET-MAD, 10 runs (290 atoms): 781 to 7,022 s each on 16 vCPUs (AMD EPYC, Intel Xeon).", "r²SCAN relaxation of the stack in the DFT code, 10 runs (386 atoms): 155 to 644 s each on 16 vCPUs (AMD EPYC, Intel Xeon)."]}